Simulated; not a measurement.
{"formula": "NiPtGe", "space_group": "P4/nmm", "property": "band gap", "method": {"name": "HSE06, without phonons or spin–orbit coupling, but for the values that name the coupling", "program": "dft", "known_error": "In our tests HSE06 closed several narrow gaps, of up to 0.3 eV, and an optical one of 0.75 eV. A zero can also be false where the real crystal has a lower symmetry."}, "structure": {"origin_choice": 2, "cell": {"a": 3.64, "c": 6.147}, "sites": [["Ni", "2a", 0.75, 0.25, 0], ["Pt", "2c", 0.25, 0.25, 0.3571], ["Ge", "2c", 0.25, 0.25, 0.7535]], "relaxed_in": "r²SCAN", "starting_structure": "a calculated one from the Open Quantum Materials Database"}, "values": {"band_gap_eV": 0.0, "band_gap_with_spin_orbit_eV": 0.0}, "ground_state": {"method": "r²SCAN", "program": "dft", "energy_above_hull_meV_per_atom": 0, "band_gap_eV": 0.0, "band_gap_with_spin_orbit_eV": 0.0, "magnetic_order": "none"}, "notes_on_the_results": {"notes": ["When HSE06 is made self-consistent with spin–orbit coupling, there is still no gap."]}, "run_times": {"this_property": ["HSE06 single point with band energies (6 atoms, 216 k-points, bands at 5 k-points): 16 s on 16 vCPUs (AMD EPYC).", "r²SCAN+SOC single point with band energies (6 atoms, 384 k-points, with a search for the band edges over many further k-points): 10 s on 16 vCPUs (AMD EPYC).", "HSE06+SOC single point with band energies (6 atoms, 216 k-points, bands at 1 k-point): 99 s on 16 vCPUs (AMD EPYC).", "Together these used 33 vCPU-minutes."]}}